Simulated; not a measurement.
{"formula": "Ti2Ru3As2", "space_group": "R3m", "property": "effective masses", "method": {"name": "r²SCAN without spin–orbit coupling or phonons, as the bare bands' conductivity masses, averaged over each edge's carriers at 300 K", "program": "The DFT code and BoltzTraP2 26.3.1", "known_error": "We have no test on the edges of a gap that may lie between d levels, whose masses depend strongly on the functional."}, "notes": ["A carrier's mass is the harmonic mean over directions.", "The distance to the next band is the least at one k-point, among the states within 0.1 eV of the edge.", "Spin–orbit coupling splits a degenerate valence top, and can make the holes' density-of-states mass lighter.", "Coordinates of k are in the reciprocal axes of the conventional cell."], "structure": {"cell": {"a": 4.211, "c": 20.565}, "sites": [["Ti", "3a", 0, 0, 0], ["Ti", "3a", 0, 0, 0.4889], ["Ru", "3a", 0, 0, 0.1227], ["Ru", "3a", 0, 0, 0.6173], ["Ru", "3a", 0, 0, 0.8719], ["As", "3a", 0, 0, 0.2523], ["As", "3a", 0, 0, 0.7403]], "relaxed_in": "r²SCAN", "starting_structure": "a calculated one from the Open Quantum Materials Database"}, "values": {"electron_mass_mₑ": 0.79, "electron_masses_by_direction_mₑ": {"in the ab plane": 0.97, "along c": 0.57}, "electron_density_of_states_mass_mₑ": 2.1, "effective_density_of_conduction_states_at_300_K_per_cm3": 7.4e+19, "conduction_bottom_at": "zone-boundary point k = (0, 0.5, 1)", "distance_to_the_next_conduction_band_eV": 0.35, "hole_mass_mₑ": 0.45, "hole_masses_by_direction_mₑ": {"in the ab plane": 0.36, "along c": 0.87}, "hole_density_of_states_mass_mₑ": 0.86, "effective_density_of_valence_states_at_300_K_per_cm3": 2e+19, "valence_top_at": "Γ", "distance_to_the_next_valence_band_eV": 0.0}, "ground_state": {"method": "r²SCAN", "program": "dft", "energy_above_hull_meV_per_atom": 29, "magnetic_order": "none"}, "notes_on_the_results": {"notes": ["The conduction band comes within 0.02 eV of its bottom at Γ too.", "Two bands meet at the valence top.", "The remaining notes are on the crystal's structure and ground state.", "At its size, the gap in r²SCAN is typically 20 to 40% too narrow, by our tests, and can be under half the real one."]}, "run_times": {"this_property": ["r²SCAN single point with band energies, 4 runs (7 atoms, 242 k-points): from 13 s (bands at 58 k-points) to 36 s (bands at 293 k-points) on 4 vCPUs (AMD EPYC), summing to 1.7 min.", "r²SCAN single point with band energies, 2 runs (7 atoms, 242 k-points, bands at 320 k-points): 12 s each on 16 vCPUs (AMD EPYC).", "BoltzTraP2, band interpolation and Boltzmann transport (7 atoms, 6 bands, 821 irreducible k-points): 36 s on 4 vCPUs (AMD EPYC).", "Together these used 16 vCPU-minutes."]}}